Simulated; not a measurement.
{"formula": "YCo2Al5", "space_group": "Immm", "property": "plasma frequency and Fermi velocity", "method": {"name": "r²SCAN", "program": "The DFT code and BoltzTraP2 26.3.1", "known_error": "In our tests on 28 metals, its plasma frequencies missed the measured ones by 13% in the median and were mostly too high, most of all in the magnets Fe and FeSn, at 1.7 and 2.6 times the measured."}, "notes": ["BoltzTraP2 interpolated the bands from 645 irreducible k-points. The sums over the Fermi surface are at 300 K, without spin–orbit coupling. The plasma frequency is Drude's, unscreened. All electrons are taken to have one mean free path λ, which isn't calculated. Correlations that make electrons heavier are left out.", "The remaining notes are on the crystal's structure and ground state.", "r²SCAN puts the magnetic metals Cr, Fe and Co too low in energy beside many of their compounds, so one that has been made can seem unstable, most of all where that element is among its competing phases."], "structure": {"cell": {"a": 3.895, "b": 7.009, "c": 9.435}, "sites": [["Y", "2a", 0, 0, 0], ["Co", "4j", 0.5, 0, 0.26], ["Al", "2d", 0.5, 0, 0.5], ["Al", "8l", 0, 0.1896, 0.3384]], "relaxed_in": "r²SCAN", "starting_structure": "a calculated one from the Alexandria database"}, "values": {"plasma_frequency_eV": 4.23, "rms_fermi_velocity_1e5_m_per_s": 4.5, "resistivity_times_mean_free_path_1e-16_ohm_m2": 13.2, "lowest_plasma_frequency_eV": 3.53, "highest_plasma_frequency_eV": 4.76, "resistivity_times_mean_free_path_along_best_axis_1e-16_ohm_m2": 10.5, "resistivity_times_mean_free_path_along_worst_axis_1e-16_ohm_m2": 18.0}, "ground_state": {"method": "r²SCAN", "program": "dft", "energy_above_hull_meV_per_atom": 96, "magnetic_order": "none"}, "notes_on_the_results": {"notes": ["The plasma frequency is 4.76 eV along a, 4.32 along c and 3.53 along b, with a root mean square of 4.23. On their own k-mesh, these sums have 0.54 states per eV and atom at the Fermi level.", "The resistivity times λ is 10.5 × 10⁻¹⁶ Ω m² along a, 12.9 along c and 18.0 along b, with a harmonic mean of 13.2."]}, "run_times": {"this_property": ["r²SCAN single point with band energies (8 atoms, 360 k-points, bands at 98 k-points): 16 s on 4 vCPUs (Intel Xeon).", "r²SCAN single point with band energies, 4 runs (8 atoms, 360 k-points): from 12 s (bands at 320 k-points) to 18 s (bands at 645 k-points) on 16 vCPUs (Intel Xeon), summing to 57 s.", "BoltzTraP2, band interpolation and Boltzmann transport, 3 runs (8 atoms, 6 bands): from 5 s (98 irreducible k-points) to 8 s (645 irreducible k-points) on 4 vCPUs (AMD EPYC), summing to 18 s.", "Together these used 17 vCPU-minutes."]}}